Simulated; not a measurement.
{"formula": "KNiNpS3", "space_group": "Cmcm", "property": "altermagnetism and spin splitting", "method": {"name": "r²SCAN", "program": "dft", "known_error": "Its classing of a given order agreed with a second analysis for all 137 antiferromagnets in our tests, and r²SCAN overstated the largest splitting by 40% in the one metal that we set against photoemission (Yang et al., arXiv:2405.12575)."}, "notes": ["The remaining notes are on the crystal's structure and ground state.", "A partly filled 5f shell has several states in r²SCAN, and a calculation can end in one that is up to 0.1 eV per atom above the lowest, with another gap and another ranking of the magnetic orders.", "The moments on neptunium are the spins alone, without the orbital moment, which opposes the spin and is usually as large or larger. The real moments on neptunium, and their order, may be quite different, or they may vanish.", "r²SCAN puts the filled 5f levels of neptunium too high and the empty ones too low, so the real gap may be much wider than r²SCAN's.", "r²SCAN can choose the wrong magnetic order, or give one to a crystal that really has none."], "caution": "The crystal's structure or ground state is in some doubt; see the notes after the results.", "structure": {"cell": {"a": 4.001, "b": 13.602, "c": 10.434}, "sites": [["K", "4c", 0, 0.259, 0.25], ["Ni", "4c", 0, 0.5343, 0.25], ["Np", "4a", 0, 0, 0], ["S", "4c", 0, 0.9483, 0.25], ["S", "8f", 0, 0.3759, 0.567]], "relaxed_in": "r²SCAN", "starting_structure": "a calculated one from the Open Quantum Materials Database"}, "values": {"is_altermagnet": true, "largest_spin_moment_within_a_sphere_μB": 3.02, "wave_type": "d", "mean_splitting_in_the_top_1_eV_of_filled_states_eV": 0.004, "mean_splitting_in_the_bottom_1_eV_of_empty_states_eV": 0.004, "largest_splitting_in_those_filled_states_eV": 0.04, "is_clearly_below_other_sorts_of_order": false, "best_other_order_less_best_altermagnet_meV_per_magnetic_atom": -13}, "ground_state": {"method": "r²SCAN", "program": "dft", "energy_above_hull_meV_per_atom": 0, "magnetic_order": "antiferromagnetic"}, "notes_on_the_results": {"notes": ["These values belong to the calculated collinear order, which may well not be the real one, and another order would have others. With no atom moved, an order that alternates from cell to cell lies 13 meV per Ni or Np atom lower than the order that the search found.", "In the calculated order, spins are opposed in half of the Ni–Np pairs at 3.32 Å and in none of the Ni–Ni pairs at 4.00 Å. The real crystal's pattern can be another.", "It is an altermagnet, of d-wave type. No translation or inversion takes one spin's atoms to the other's, but a twofold screw rotation does. So the two spins' bands are split, with a sign that changes across two surfaces through Γ. Of the orders that were searched, the best that isn't an altermagnet lies within 1 meV per Ni or Np atom of it, which is too close to rank. That compares the best order of each sort on the structure and k-points of the search's rougher runs, and so leaves out what each gains by relaxing. An order that alternates from cell to cell is no altermagnet. For each of the 5 distinct ways to double the cell, the one that is most like this order was also run, with no atom moved from this order's own relaxed structure. The lowest of those, which alternates across the (001) planes, lies 13 meV per Ni or Np atom lower. The energy that is given for the best other order counts the lowest of the doubled cells too.", "The splittings leave out spin–orbit coupling, and are between each band and the same band of the other spin at its k-point. A mean splitting is over a mesh of 251 k-points that is skewed to keep off the planes where symmetry allows no splitting. The largest splitting found in the top 1 eV of the filled states is 0.040 eV, between −0.62 and −0.58 eV from the valence top, at a point near k = (0.44, 0.36, 0.35). Bands are paired in order of energy, which understates a splitting where they cross. Here k is in the reciprocal axes of the conventional cell.", "The remaining notes are on the crystal's structure and ground state.", "In its magnetic order, a distortion shifts atoms by up to 0.02 Å, which is averaged out in the structure that is given."]}, "run_times": {"this_property": ["r²SCAN single point with band energies (12 atoms, 320 k-points, bands at 125 k-points, spin-polarised): 5.2 min on 16 vCPUs (AMD EPYC).", "r²SCAN single point, 6 runs (spin-polarised): from 1.7 min to 5.6 min (both of those: 24 atoms, 48 k-points) on 16 vCPUs, summing to 25 min.", "Together these used 8.2 vCPU-hours."]}}